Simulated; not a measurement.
{"formula": "MnRhGe", "space_group": "Ima2", "property": "plasma frequency and Fermi velocity", "method": {"name": "r²SCAN", "program": "The DFT code and BoltzTraP2 26.3.1", "known_error": "In our tests on 28 metals, its plasma frequencies missed the measured ones by 13% in the median and were mostly too high, most of all in the magnets Fe and FeSn, at 1.7 and 2.6 times the measured."}, "notes": ["BoltzTraP2 interpolated the bands from 2390 irreducible k-points. The sums over the Fermi surface are at 300 K, without spin–orbit coupling. The plasma frequency is Drude's, unscreened. All electrons are taken to have one mean free path λ, which isn't calculated. Correlations that make electrons heavier are left out.", "These are the figures of the magnetic order that is given, and can change much with that order.", "The remaining notes are on the crystal's structure and ground state.", "r²SCAN can give a metal moments that are too large, or that the real one lacks, and can choose the wrong order.", "r²SCAN's large moments on Mn made several metals' volumes over 5% too large in our tests."], "structure": {"cell": {"a": 7.172, "b": 11.254, "c": 6.553}, "sites": [["Mn", "4b", 0.25, 0.0072, 0], ["Mn", "4b", 0.25, 0.2163, 0.3717], ["Mn", "4b", 0.25, 0.6935, 0.8926], ["Rh", "4a", 0, 0, 0.3358], ["Rh", "8c", 0.0301, 0.6281, 0.223], ["Ge", "4b", 0.25, 0.0245, 0.5943], ["Ge", "8c", 0.0043, 0.6672, 0.5917]], "relaxed_in": "r²SCAN", "starting_structure": "a measured one from the Crystallography Open Database"}, "values": {"plasma_frequency_eV": 2.58, "rms_fermi_velocity_1e5_m_per_s": 3.16, "resistivity_times_mean_free_path_1e-16_ohm_m2": 26.8, "lowest_plasma_frequency_eV": 2.09, "highest_plasma_frequency_eV": 3.22, "resistivity_times_mean_free_path_along_best_axis_1e-16_ohm_m2": 16.6, "resistivity_times_mean_free_path_along_worst_axis_1e-16_ohm_m2": 46.7, "spin_polarisation_of_current_percent": 26}, "ground_state": {"method": "r²SCAN", "program": "dft", "energy_above_hull_meV_per_atom": 0, "magnetic_order": "ferromagnetic"}, "notes_on_the_results": {"notes": ["The plasma frequency is 3.22 eV along a, 2.30 along c and 2.09 along b, with a root mean square of 2.58.", "The resistivity times λ is 16.6 × 10⁻¹⁶ Ω m² along a, 33.2 along c and 46.7 along b, with a harmonic mean of 26.8.", "The mean plasma frequency is 2.05 eV for the majority spin and 1.57 eV for the minority spin, which add in squares. In these sums the two spins have 0.12 and 0.25 states per eV and atom, with root-mean-square velocities of 4.41 and 2.34 × 10⁵ m/s. With one relaxation time, the current's spin polarisation is 26%, in favour of the majority spin."]}, "run_times": {"this_property": ["r²SCAN single point with band energies, 23 runs (18 atoms, 384 k-points, spin-polarised): from 64 s (bands at 58 k-points) to 2.6 min (bands at 303 k-points) on 16 vCPUs (AMD EPYC), summing to 45 min.", "BoltzTraP2, band interpolation and Boltzmann transport, 5 runs (18 atoms, 13 bands): from 5 s (58 irreducible k-points) to 34 s (2,390 irreducible k-points) on 4 vCPUs (AMD EPYC), summing to 57 s.", "Together these used 12 vCPU-hours."]}}